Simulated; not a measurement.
{"material": "amorphous Hf₆₀Sc₃₀Al₁₀ oxynitride with 31% N", "family": "amorphous high-κ oxides", "design": {"base": "Hf", "second": "Al", "second_percent": 10, "third": "Sc", "third_percent": 30, "fourth": null, "fourth_percent": 0, "nitrogen": 31}, "nominal_atomic_percent": {"Al": 3.91, "Hf": 23.45, "N": 18.88, "O": 42.03, "Sc": 11.73}, "method": "One cell of this glass, which learned potentials quenched from the melt and DFT then relaxed. One cell's values scatter about the glass's. Springs kept the hot anions from pairing. So fast a quench leaves more disorder than a real glass has, and the composition may really crystallise or unmix. VASP then calculated the cells in r²SCAN+rVV10 at one k-point, without spin. A cell counts as relaxed if no force is over 0.15 eV/Å. A learned potential proposes how the ions follow a strain or a field, and directions in which it slides are pinned. That can leave one cell's modulus a fifth too high. The moduli are Voigt's averages, an upper bound. Neighbours are counted within 1.32 times the cation's usual distance to its three nearest anions, and their means are over the cations. The mean bond length averages each kind of bond's median. The formation energy is from the elements' crystals and molecules, whose runs had their own cutoff and k-meshes, with no correction. The electrons' responses are plain r²SCAN's. The spectrum is of independent electrons on a finer mesh, with the empty bands raised by HSE06's shift. Tauc's line is fitted where α is 30,000 to 200,000 per cm, and no gap is given where it ends well below the cells' lowest transitions. The index is at 633 nm, from ε∞ in a finite field, with that spectrum's dispersion.", "check_against_measurements": {"summary": "Against measurements on dense films and bulk glasses of oxides and oxynitrides, this method's mean error, and its root-mean-square error in a change, were: density 1% low and 5% (45 cases); Young's modulus 18% low and 21% (29 cases); index 1% high and 3% (34 cases); dielectric constant κ 3% low and 37% (76 cases); Tauc gap 13% low and 23% (31 cases, and 1 with no value). Over amorphous materials of all sorts, they were 1% high and 2% for 50 bond lengths, and 1% high and 13% for 53 coordination numbers. No formation energy or thermal conductivity was compared.", "properties": {"density": {"bar": "met", "least_change_taken_as_resolved": "12%"}, "Young's modulus": {"bar": "missed, with an error in a change of 21% (23% among films), against a bar of 11% and 64% for predicting no change", "least_change_taken_as_resolved": "26%"}, "refractive index": {"bar": "missed, with an error in a change of 4.1% among films, against a bar of 3.5% and 19% for predicting no change", "least_change_taken_as_resolved": "7%"}, "dielectric constant κ": {"bar": "missed, with an error in a change of 37% (45% among films), against a bar of 15% and 90% for predicting no change", "least_change_taken_as_resolved": "57%"}, "Tauc gap": {"bar": "missed, with an error in a change of 23%, against a bar of 9% and 39% for predicting no change", "least_change_taken_as_resolved": "26%"}, "mean bond length": {"bar": "missed, with an error in a change of 2.7% among films, against a bar of 2% and 22% for predicting no change", "least_change_taken_as_resolved": "4%"}, "mean coordination number": {"bar": "missed, with an error in a change of 13% (15% among films), against a bar of 10% and 69% for predicting no change", "least_change_taken_as_resolved": "17%"}}}, "atoms_in_the_cell": {"Al": 4, "Hf": 24, "N": 19, "O": 42, "Sc": 11}, "density_g_per_cm3": 7.581, "youngs_modulus_gpa": 146.421, "mean_coordination": 5.41, "mean_bond_length_angstrom": 2.089, "formation_energy_ev_per_atom": -3.016, "bulk_modulus_gpa": 130.854, "shear_modulus_gpa": 55.737, "failures": [], "structure_from_the_learned_potential": {"cubic_cell_side_angstrom": 10.827, "positions_angstrom": {"Al": [[0.068, 2.169, 8.607], [4.155, 9.134, 9.958], [7.279, 3.547, 4.23], [4.366, 5.273, 2.297]], "Hf": [[7.297, 3.442, 1.248], [1.834, 6.78, 10.739], [5.377, 6.703, 5.128], [3.465, 7.603, 7.481], [2.478, 5.155, 5.231], [10.498, 4.716, 10.592], [9.963, 8.672, 8.633], [8.342, 6.019, 9.199], [5.334, 6.54, 10.755], [10.825, 2.643, 5.256], [6.031, 9.559, 3.693], [1.448, 2.794, 2.16], [5.564, 1.188, 9.453], [1.132, 10.498, 2.667], [7.687, 6.187, 2.763], [4.31, 2.129, 3.412], [7.246, 8.943, 0.422], [5.355, 4.546, 7.85], [1.655, 0.307, 10.274], [8.993, 0.063, 6.118], [8.498, 6.035, 5.996], [5.524, 1.354, 6.098], [6.446, 9.081, 7.158], [8.358, 3.068, 7.479]], "N": [[3.915, 5.93, 3.887], [8.273, 1.716, 1.022], [5.047, 0.488, 4.28], [1.321, 6.506, 4.334], [9.722, 6.923, 7.405], [10.163, 3.836, 8.803], [6.038, 5.47, 1.537], [8.417, 4.209, 2.865], [10.478, 6.747, 10.012], [4.65, 5.047, 9.594], [1.411, 9.687, 0.874], [2.914, 7.857, 9.494], [1.177, 3.79, 3.988], [4.815, 8.567, 5.853], [7.083, 7.325, 9.889], [7.405, 4.926, 7.743], [7.209, 2.513, 5.82], [9.88, 1.569, 7.196], [4.271, 5.773, 6.667]], "O": [[2.625, 1.156, 2.877], [4.7, 2.572, 7.871], [5.06, 8.616, 8.507], [0.752, 9.81, 8.815], [7.06, 7.328, 6.421], [4.072, 2.916, 5.218], [1.464, 3.809, 6.655], [3.445, 6.418, 1.205], [2.173, 2.146, 0.256], [10.506, 9.613, 6.263], [8.403, 9.689, 7.828], [1.664, 9.167, 4.083], [7.244, 10.096, 5.373], [9.296, 6.581, 4.212], [7.244, 10.063, 2.219], [0.841, 7.01, 1.782], [5.327, 2.555, 0.068], [0.216, 4.245, 1.571], [4.13, 8.952, 3.248], [7.435, 2.106, 8.993], [5.186, 8.595, 0.472], [10.056, 9.76, 2.626], [6.861, 5.218, 4.767], [3.514, 0.444, 6.561], [9.444, 1.249, 4.503], [8.476, 7.549, 1.52], [1.355, 1.267, 5.566], [1.707, 1.511, 8.362], [9.691, 4.283, 6.082], [6.117, 2.916, 2.989], [3.515, 3.714, 1.98], [1.767, 4.872, 10.167], [2.239, 8.945, 6.563], [6.019, 0.225, 7.633], [1.738, 6.476, 6.899], [3.776, 0.032, 9.861], [10.614, 1.215, 10.066], [0.077, 1.397, 2.328], [6.746, 10.624, 10.238], [6.547, 7.598, 3.651], [9.181, 9.445, 10.468], [8.414, 4.733, 10.786]], "Sc": [[1.337, 10.674, 7.044], [8.62, 0.814, 10.144], [2.811, 2.287, 6.814], [3.438, 9.894, 5.015], [0.282, 5.242, 7.589], [2.625, 7.52, 3.004], [0.706, 7.901, 5.621], [10.801, 5.451, 3.235], [10.295, 8.415, 1.152], [3.576, 3.607, 10.701], [8.939, 0.639, 2.581]]}}, "structure_relaxed_by_dft": {"cubic_cell_side_angstrom": 10.846, "positions_angstrom": {"Al": [[0.064, 2.16, 8.612], [4.164, 9.162, 9.986], [7.282, 3.563, 4.216], [4.369, 5.284, 2.297]], "Hf": [[7.296, 3.442, 1.215], [1.819, 6.778, 10.759], [5.394, 6.701, 5.136], [3.489, 7.604, 7.514], [2.486, 5.147, 5.24], [10.508, 4.697, 10.61], [9.989, 8.694, 8.661], [8.364, 6.042, 9.213], [5.314, 6.572, 10.746], [10.832, 2.642, 5.248], [6.053, 9.581, 3.705], [1.463, 2.807, 2.169], [5.57, 1.179, 9.455], [1.135, 10.534, 2.703], [7.679, 6.203, 2.761], [4.324, 2.124, 3.4], [7.261, 8.966, 0.423], [5.385, 4.529, 7.845], [1.66, 0.319, 10.295], [9.009, 0.033, 6.139], [8.511, 6.043, 5.997], [5.526, 1.362, 6.107], [6.453, 9.094, 7.177], [8.377, 3.081, 7.474]], "N": [[3.913, 5.941, 3.897], [8.304, 1.733, 1.008], [5.042, 0.487, 4.295], [1.329, 6.52, 4.364], [9.749, 6.926, 7.418], [10.179, 3.83, 8.806], [6.041, 5.499, 1.528], [8.419, 4.217, 2.851], [10.499, 6.753, 10.034], [4.695, 5.034, 9.599], [1.404, 9.731, 0.897], [2.979, 7.825, 9.555], [1.188, 3.81, 4.001], [4.825, 8.568, 5.882], [7.084, 7.337, 9.902], [7.441, 4.944, 7.747], [7.179, 2.574, 5.831], [9.902, 1.558, 7.191], [4.293, 5.774, 6.681]], "O": [[2.638, 1.157, 2.858], [4.688, 2.566, 7.883], [5.054, 8.676, 8.524], [0.763, 9.822, 8.836], [7.076, 7.338, 6.441], [4.055, 2.908, 5.209], [1.443, 3.786, 6.648], [3.445, 6.419, 1.204], [2.158, 2.168, 0.246], [10.537, 9.623, 6.29], [8.423, 9.699, 7.848], [1.663, 9.175, 4.101], [7.234, 10.125, 5.394], [9.307, 6.579, 4.207], [7.257, 10.093, 2.222], [0.847, 7.042, 1.795], [5.335, 2.543, 0.068], [0.243, 4.262, 1.574], [4.144, 8.959, 3.267], [7.443, 2.119, 8.991], [5.209, 8.625, 0.472], [10.071, 9.801, 2.638], [6.879, 5.238, 4.753], [3.512, 0.435, 6.579], [9.413, 1.249, 4.536], [8.487, 7.574, 1.527], [1.347, 1.25, 5.554], [1.704, 1.513, 8.362], [9.691, 4.28, 6.079], [6.131, 2.914, 2.972], [3.519, 3.718, 1.98], [1.765, 4.877, 10.172], [2.255, 8.943, 6.599], [6.042, 0.234, 7.637], [1.763, 6.466, 6.93], [3.778, 0.039, 9.877], [10.63, 1.206, 10.069], [0.074, 1.435, 2.411], [6.764, 10.643, 10.239], [6.556, 7.623, 3.66], [9.201, 9.459, 10.484], [8.435, 4.752, 10.803]], "Sc": [[1.35, 10.69, 7.058], [8.625, 0.82, 10.14], [2.806, 2.28, 6.81], [3.45, 9.888, 5.033], [0.296, 5.243, 7.602], [2.63, 7.526, 3.013], [0.717, 7.902, 5.673], [10.829, 5.486, 3.235], [10.306, 8.447, 1.183], [3.582, 3.605, 10.713], [8.946, 0.663, 2.598]]}}, "run_times": ["melt and quench on the learned potential PET-MAD-S 1.6 (with VASP's single points, to correct its pressure), 6 runs (97 to 102 atoms): 6,272 to 10,957 s each on 4 vCPUs (AMD EPYC).", "r²SCAN+rVV10 relaxation in VASP, 6 runs (97 to 102 atoms): 461 to 1,361 s each on 16 vCPUs (AMD EPYC, Intel Xeon).", "r²SCAN response to a field in VASP, 4 runs (97 to 102 atoms): 1,073 to 2,020 s each on 16 vCPUs (AMD EPYC, Intel Xeon).", "r²SCAN+rVV10 force constants in VASP, 4 runs (97 to 102 atoms): 679 to 1,096 s each on 16 vCPUs (AMD EPYC).", "r²SCAN+rVV10 elastic constants in VASP, 6 runs (97 to 102 atoms): 967 to 1,758 s each on 16 vCPUs (AMD EPYC, Intel Xeon).", "HSE06 levels in VASP, 4 runs (97 to 102 atoms): 186 to 407 s each on 16 vCPUs (Intel Xeon).", "r²SCAN optical spectrum in VASP, 4 runs (97 to 102 atoms): 547 to 1,031 s each on 16 vCPUs (AMD EPYC, Intel Xeon)."]}